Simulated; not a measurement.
{"formula": "Sc3MgC", "space_group": "Pm-3m", "property": "magnetic ground state among collinear orders", "method": {"name": "r²SCAN", "program": "dft", "known_error": "On metals with no moment on V to Ni or in an f shell in our tests, it told rightly whether a magnet has a net moment or is an antiferromagnet in 4 of 7, gave moments to 7 of 18 that have no magnetic order, and made weak magnets' moments several times too large. Its competing phases and elements may have used one too. Put on one zero, their energies agreed within 0.13 meV per atom in nine of ten, but about one magnetic run in fifty ended in another state."}, "notes": ["The moments are spins alone, and a site's is that within a sphere whose radius is about 0.4 of its atom's shortest bond."], "caution": "Some of these results are doubtful; see the notes after them.", "values": {"magnetic_order": "ferromagnetic", "kind_of_order_is_decided_in_this_method": true, "net_moment_μB_per_formula_unit": 0.97, "magnetisation_T": 0.12, "site_moments_μB": {"Sc": 0.1, "Mg": 0.15, "C": -0.04}, "spin_polarisation_at_fermi_level_percent": -27, "list_of_orders": [{"order": "parallel spins", "energy_meV_per_magnetic_atom": 0}, {"order": "no moments", "energy_meV_per_magnetic_atom": 11.7}]}, "structure": {"cell": {"a": 4.608}, "sites": [["Sc", "3c", 0, 0.5, 0.5], ["Mg", "1a", 0, 0, 0], ["C", "1b", 0.5, 0.5, 0.5]], "relaxed_in": "r²SCAN", "starting_structure": "a calculated one, made by putting other elements into a structure from the Materials Project or the Crystallography Open Database and relaxing it with the learned potential PET-OMat"}, "ground_state": {"method": "r²SCAN", "program": "dft", "energy_above_hull_meV_per_atom": 0}, "notes_on_the_results": {"notes": ["By their coarse meshes of k-points, the list's energies can be several meV off.", "The polarisation is averaged over about 0.1 eV, and is negative since it favours the minority spin.", "DFT often gives a metal weak moments that the real one lacks, so this one's may not be real.", "This is the lowest state found from five collinear starts. The list's distances and energies, per Sc, are from rougher runs with fewer k-points, on the structure relaxed from parallel spins. With the full k-points, and relaxed only where that promised a gain, the best other state lies 11.8 meV per Sc higher."]}}